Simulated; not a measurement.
{"formula": "Ag2CrO4", "space_group": "Pnma", "property": "an insulator's gap by GW with its levels iterated, and r²SCAN's screening held", "method": {"name": "evGW₀, starting from the crystal as relaxed in r²SCAN", "program": "VASP 6.6.1; our DFT code", "as_run": ["evGW₀, by VASP on top of our DFT code's G₀W₀, on the structure that r²SCAN relaxed in our DFT code, without spin–orbit coupling or phonons. The levels in G are iterated, while the orbitals and the screening stay r²SCAN's."], "by_quantity": ["band gap, least direct gap: evGW₀"], "in_general": "The quasiparticle levels are put back into the Green's function until they reproduce themselves, while the orbitals and the screening stay r²SCAN's. That suits s and p semiconductors, and fails where r²SCAN's bands are poor. Spin–orbit coupling and phonons are left out. On nine simple solids it missed measured gaps, with phonons' effect removed, by 0.1 eV on average and 0.4 at worst. Those tests extrapolated the basis, where this calculation takes our DFT code's correction for it, and their errors needn't hold where compact d or f levels form a band edge. Our DFT code calculates the first step and VASP the further cycles. Our own scripts extrapolate the first step in k-points, apply our DFT code's correction for the incomplete basis, add the cycles' change, and interpolate onto denser bands."}, "notes": ["evGW₀, by VASP on top of our DFT code's G₀W₀, on the structure that r²SCAN relaxed in our DFT code, without spin–orbit coupling or phonons. The levels in G are iterated, while the orbitals and the screening stay r²SCAN's."], "caution": "Some of these results are doubtful; see the notes after them.", "structure": {"cell": {"a": 10.028, "b": 6.942, "c": 5.51}, "sites": [["Ag", "4a", 0, 0, 0], ["Ag", "4c", 0.1355, 0.25, 0.5086], ["Cr", "4c", 0.3176, 0.25, 0.0223], ["O", "4c", 0.1534, 0.25, 0.0782], ["O", "4c", 0.3496, 0.25, 0.729], ["O", "8d", 0.1152, 0.5566, 0.6482]], "relaxed_in": "r²SCAN", "starting_structure": "a measured one from the Crystallography Open Database"}, "values": {"band_gap_by_evGW₀_in_eV": 2.87, "least_direct_gap_by_evGW₀_in_eV": 2.9}, "notes_on_the_results": {"notes": ["Band gap by evGW₀: 2.87 eV, indirect, from Γ to the zone-boundary point k = (0, 0, 0.5). The least direct gap is 2.90 eV, at a point near k = (0, 0, 0.34). Other k-points, in another valley or along a flat band, lie so near an edge in energy that whether the gap is direct is too close to tell. Taken at face value, the valence band is 0.02 eV lower at a point near k = (0, 0, 0.24) than at Γ, and the conduction band is 0.02 eV higher at the zone-boundary point k = (0, 0.5, 0.5) than at the zone-boundary point k = (0, 0, 0.5). Here k is in the reciprocal axes of the conventional cell.", "Between the two edge states r²SCAN gives a gap of 1.53 eV, one step of GW from it gives 2.49 and evGW₀ gives 2.87.", "One step keeps only the share Z of the correction, 0.69 at the top and 0.68 at the bottom.", "Convergence: the first step is our DFT code's, extrapolated in its k-mesh, and with that program's own correction for its incomplete basis, which VASP's cycles lack. What the cycles add to it is VASP's, on 4 k-points with the screening cut off at 100 eV. The numerical error is about ±0.27 eV, its largest part from the first step. That error's share from the basis isn't measured for this crystal, but is taken as 40% of G₀W₀'s correction for it, and at least 0.25 eV, with more for the cycles.", "The compact d levels of Ag and Cr converge very slowly with the basis in GW, so where they form a band edge, the gap rests on our DFT code's correction for that basis, and may be off by a few tenths of an eV. But its accuracy isn't established for Cr, where the error may be larger."], "on_the_method": {"caveats": ["The compact d levels of Ag and Cr converge very slowly with the basis in GW, so where they form a band edge, the gap rests on our DFT code's correction for that basis, and may be off by a few tenths of an eV. But its accuracy isn't established for Cr, where the error may be larger.", "The numerical error is about ±0.27 eV, its largest part from the first step. That error's share from the basis isn't measured for this crystal, but is taken as 40% of G₀W₀'s correction for it, and at least 0.25 eV, with more for the cycles."], "uncertainty_of_the_calculation": {"band gap": "0.27 eV"}}}, "run_times": {"this_calculation": ["Our DFT code, G₀W₀@r²SCAN quasiparticle energies with their ground state (28 atoms, 8 k-points, 1,023 bands, 100 eV screening cutoff): 76 s on 4 vCPUs (AMD EPYC).", "Our DFT code, G₀W₀@r²SCAN quasiparticle energies with their ground state (28 atoms, 16 k-points, 1,023 bands, 100 eV screening cutoff): 71 s on 16 vCPUs (AMD EPYC).", "Our DFT code, G₀W₀@r²SCAN quasiparticle energies without the basis correction, with their ground state (28 atoms, 16 k-points, 1,023 bands, 100 eV screening cutoff): 2.7 min on 16 vCPUs (Intel Xeon).", "Our DFT code, G₀W₀@r²SCAN quasiparticle energies with the basis correction, with their ground state (28 atoms, 16 k-points, 688 bands, 101 eV screening cutoff): 2.7 min on 16 vCPUs (Intel Xeon).", "Our DFT code, r²SCAN single point with band energies, 2 runs (28 atoms, 24 k-points): 11 s (bands at 1 k-point) and 12 s (bands at 2 k-points) on 4 vCPUs (AMD EPYC)."]}}